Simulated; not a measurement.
{"formula": "Nb3TeI7", "space_group": "P3m1", "property": "point defect", "of": {"defect": "O on I's site", "site": ["I", "3d", 0.8309, 0.1691, 0.7363]}, "method": {"name": "HSE06 supercell at one k-point, with the atoms held where r²SCAN+rVV10 left them after a search in PBEsol, and corrected for its size", "program": "VASP 6.6.1, with our DFT code for the band gap and the permittivities, and pydefect 0.10.1 for the correction"}, "notes": ["Charges from +3 to −1 were calculated, in a supercell of 55 atoms whose images lie 10.3 Å apart. There, at one mean-value k-point, away from Γ, VASP relaxed 17 defect structures with PBEsol, and then, with r²SCAN+rVV10, the best at each charge that the defect held. A relaxation stops, often at its first step in the second functional, once it is predicted to gain under 4 meV more in the first or 8 meV in the second, and that gain is counted. One that runs out of steps may have up to 50 meV left. The size correction (after Kumagai and Oba) uses a static permittivity of 7.4 to 11.0 by axis. Of three sites it is on the one that is lowest at a charge of −1, by 1.02 and 2.12 eV in PBEsol. Its other charges were started only there, and on another site its levels may differ.", "Only the nearest neighbours are listed, so longer bonds may be left out."], "caution": "Some of these results are doubtful; see the notes after them.", "values": {"host_band_gap_eV": 1.17, "stable_charges": [1, 0, -1], "transition_levels": [{"charges": "+1/0", "above_valence_band_eV": 0.37, "below_conduction_band_eV": 0.8}, {"charges": "0/-1", "above_valence_band_eV": 1.01, "below_conduction_band_eV": 0.16}]}, "structure": {"cell": {"a": 7.67, "c": 6.949}, "sites": [["Nb", "3d", 0.132, 0.868, 0], ["Te", "1a", 0, 0, 0.2971], ["I", "1b", "1/3", "2/3", 0.7865], ["I", "3d", 0.5012, 0.4988, 0.2229], ["I", "3d", 0.8309, 0.1691, 0.7363]], "relaxed_in": "r²SCAN+rVV10", "starting_structure": "a calculated one from the Materials Project"}, "ground_state": {"method": "r²SCAN+rVV10", "program": "our DFT code", "energy_above_hull_meV_per_atom": 0, "magnetic_order": "none"}, "notes_on_the_results": {"notes": ["VASP then ran HSE06 on three of the defect's structures and on the perfect cell, with the atoms held. Those are the states that were stable in r²SCAN or might become so, and the hybrid hasn't tested any other charge. The valence-band top is the perfect cell's highest level, moved by r²SCAN's step from its k-point to the true top, and the gap of 1.2 eV is HSE06's by our DFT code. These values leave out spin–orbit coupling, which narrows the ground state's gap by 0.07 eV.", "As the Fermi level rises through the gap, the defect's charge goes from +1 to 0, then −1. (+1/0) lies 0.37 eV above the valence-band top and 0.80 eV below the conduction-band bottom. (0/−1) lies 1.01 eV above the valence-band top and 0.16 eV below the conduction-band bottom.", "Counting from the valence-band top, the study from r²SCAN+rVV10's energies, in the same gap, has (+1/0) at 0.41 eV; (0/−1) at 1.00 eV.", "At a charge of −1, it has 2 Nb at 1.97 Å, where I had 2 Nb at 2.75 Å, and lies 0.9 Å off the site. At a charge of 0, with one unpaired electron and 82% of the atoms' spin on two Nb, it has 2 Nb at 1.95 Å, where I had 2 Nb at 2.75 Å, and lies 1.1 Å off the site. At a charge of +1, it has 2 Nb at 1.93 Å, where I had 2 Nb at 2.75 Å, and lies 1.2 Å off the site.", "At a charge of +1, HSE06 leaves a force of 0.7 eV/Å, net of any in the perfect cell, on an atom, so that state might gain up to some tenths of an eV by relaxing.", "The remaining notes are on the crystal's structure and ground state.", "At its size, the gap in r²SCAN+rVV10 is typically 20 to 40% too narrow, by our tests, and can be under half the real one."], "on_the_method": {"known_error": "Only two deep acceptors' levels were checked, which were 0.06 and 0.13 eV deeper than measured."}}, "run_times": {"this_property": ["Our DFT code, r²SCAN single point, 2 runs (11 atoms): 13 s (36 k-points) and 23 s (150 k-points) on 4 vCPUs (AMD EPYC).", "Our DFT code, r²SCAN single point with band energies (11 atoms, 80 k-points, bands at 51 k-points): 15 s on 16 vCPUs (AMD EPYC).", "Our DFT code, r²SCAN single point with band energies (11 atoms, 80 k-points, bands at 10 k-points): 17 s on 4 vCPUs (AMD EPYC).", "Our DFT code, HSE06 single point (11 atoms, 48 k-points): 76 s on 16 vCPUs (Intel Xeon).", "Our DFT code, r²SCAN single point with band energies (11 atoms, 80 k-points, bands at 4 k-points): 14 s on 4 vCPUs (Intel Xeon).", "Our DFT code, r²SCAN DFPT Γ-point phonons, permittivity and Born charges with their ground state (11 atoms, 150 k-points, further k-points of its own for the field's response): 2.4 min on 16 vCPUs (Intel Xeon).", "pydefect, finite-size charge corrections, 18 runs: 2 to 3 s each on 4 vCPUs (AMD EPYC), summing to 41 s.", "Its runs, timed or not, include those on the perfect crystal, and the semilocal search for the defect's structures."]}}